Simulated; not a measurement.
{"step": "cyclo[CH(SiCl2)CHCHCHCH]* → cyclo[CH(SiCl)CHCHCHCH]* + Cl*", "face": "CoSi₂(110)", "about": "Part of a network of reactions for the thermal atomic layer deposition of CoSi2 on itself. The slab was cut from the crystal at rev-vdW-DF2's lattice (a = 5.349 Å), and is 7.6 Å thick, with its lowest 60% of atoms held and Co and Si outermost. In rev-vdW-DF2 its surface energy is 16% above that of the lowest face that was tried, (111), at chemical potentials midway between those of the film's equilibria with its two neighbouring solids. In rev-vdW-DF2's tests of this slab with Cl, CO and an adatom, a finer k-mesh than the energies' moved an energy of adsorption by up to 0.03 eV (1.8%), a wider cell (where the site was the same) by 0.02 eV (1.3%), and more held layers by 0.03 eV (1.8%), where the percentages are of those energies' mean size.", "method": "Plane-wave PAW DFT in our DFT code. rev-vdW-DF2 made the structures and vibrations, from starts that learned potentials proposed, and r²SCAN+rVV10, optB88-vdW and RPBE are single points on those structures. optB88-vdW is close kin to rev-vdW-DF2, so their agreement shows little, and RPBE has no dispersion, so it binds large fragments too weakly. A star marks what is adsorbed. Each fragment is alone in its cell on a clean face, where a film that grows is crowded and rough. Energies are electronic, with no zero-point energy unless they say so. The slab is Co30Si60, with its lowest 54 atoms held, in a cell of 1.21 nm² by 25 Å, with a dipole correction. Its k-mesh is 2×2 shifted for structures and 3×3 shifted for energies, which are extrapolated from a Gaussian smearing of 0.2 eV. Each energy had a search for lower electronic states. rev-vdW-DF2's also tested for a magnet, and the other methods have spin only where it found one. Wavenumbers are with the slab held still, so by the reduced mass the stretch of a bond to one of its atoms is too low, by up to about half where that atom is much the lighter. Reactants and products are each at their lowest found, and apart, from runs that aren't among those timed here. Atoms count as bonded within 1.22 times the sum of their covalent radii plus 0.1 Å, and hollows of different stacking aren't told apart.", "search": "The learned potential PET-MAD began 18 scans and 40 guesses with the bonds half made, and refined the lowest, which it also tried at 24 other places. Another learned potential climbed from 32 copies of the lowest tops. DFT tried 4 of the lowest paths, and a lower one may exist. Moves between sites and conformers are taken to be faster than the step. One calculator jumped between all these structures, which is the likely cause of any warning on its trajectory's energy.", "known_errors": ["Against 15 barriers of small molecules on Ru, Rh, Ir and NiAl, derived from measurements (three are those of functionals that match molecular beams, one of them RPBE), the mean absolute error was 0.41 eV (46% of the mean size) in rev-vdW-DF2, 0.50 (55%) in r²SCAN+rVV10, 0.35 (39%) in optB88-vdW and 0.16 (18%) in RPBE. On average rev-vdW-DF2 put the 7 from the gas 0.56 eV (77%) too low, the 5 splittings on the surface 0.29 eV (31%) too low and the 3 recombinations 0.28 eV (22%) too high. In rev-vdW-DF2, 29 differences between them of over 0.2 eV (0.87 on average) were 58% off, and 86% had the right sign. So rev-vdW-DF2 missed our pass mark (0.2 eV and 25%, with differences under 50% off and 85% right in sign). RPBE met it. Trends between faces are barely tested. No measured case had a halogen, a precursor or a large ligand, or was on Mo or a silicide.", "A random 162 steps were searched again on PET-MAD alone, about three times as hard and from another seed. In rev-vdW-DF2 its top was over 0.1 eV lower (about 14% of a typical barrier) in 24, and that much higher in 11. Only 10 of the lower ones were converged saddles that lead to the products, and those were at most 0.5 eV lower.", "As a test of the program alone, VASP made r²SCAN+rVV10 single points on the same structures for 1099 steps of smaller fragments without spin. Its barriers differed from our DFT code's by a mean 0.004 eV (0.6% of their mean size), and by at most 0.03."], "outcome": "The top is a saddle that was converged on DFT's forces, with a negative curvature along its mode. DFT relaxations from its two sides gave the structures before and after it. Those could stop at 0.05 eV/Å, so either may be a shelf and no true minimum.", "top_above_the_reactants_eV": {"rev-vdW-DF2": 0.36, "r²SCAN+rVV10": 0.43, "optB88-vdW": 0.22, "RPBE": 0.26, "range": "0.21 eV, 66% of their mean size (0.21 eV without RPBE)"}, "reaction_energy_eV": {"rev-vdW-DF2": 0.2, "r²SCAN+rVV10": 0.13, "optB88-vdW": 0.22, "RPBE": 0.23, "range": "0.10 eV, 51% of their mean size (0.09 eV without RPBE)", "signs": "agree"}, "rates": {"about": "By transition-state theory, at kT/h over the highest in free energy of the top and the two sides, with no tunnelling, diffusion or count of equivalent paths. Where two fragments meet, a constant is per site, and is to be multiplied by both coverages. The adsorbate's atoms vibrate harmonically on a rigid slab, with imaginary modes and those under 50 cm⁻¹ raised to that, which understates the entropy of what is loosely bound.", "°C": [200, 300, 400], "forward": {"rev-vdW-DF2_zero_point_change_to_the_top_eV": -0.02, "rev-vdW-DF2_prefactor_over_the_top_at_300_°C_per_s": "1.8e+13", "log10_rate_constant_per_s": {"rev-vdW-DF2": [9.6, 10.3, 10.8], "r²SCAN+rVV10": [8.8, 9.7, 10.2], "optB88-vdW": [10.5, 11.0, 11.4], "RPBE": [10.4, 11.0, 11.3], "range": [1.7, 1.3, 1.2], "range_without_RPBE": [1.7, 1.3, 1.2]}}, "backward": {"rev-vdW-DF2_zero_point_change_to_the_top_eV": -0.02, "rev-vdW-DF2_prefactor_over_the_top_at_300_°C_per_s": "2.4e+13", "log10_rate_constant_per_s": {"rev-vdW-DF2": [11.9, 12.2, 12.4], "r²SCAN+rVV10": [10.4, 11.0, 11.4], "optB88-vdW": [13.0, 13.1, 13.1], "RPBE": [13.0, 13.1, 13.1], "range": [2.6, 2.1, 1.7], "range_without_RPBE": [2.6, 2.1, 1.7]}}}, "in_rev-vdW-DF2": {"apart": {"cyclo[CH(SiCl2)CHCHCHCH]*": "Si to 1 Co; C to 1 Si (×2); C to 1 Co (×2)", "Cl*": "Cl to 1 Co and 1 Si", "cyclo[CH(SiCl)CHCHCHCH]*": "Si to 1 Co and 2 Si; C to 1 Si (×2); C to 1 Co (×2)"}, "along_the_path": {"before": {"eV_against_the_top_on_the_structures_mesh": -0.15, "parting_Cl1–Si2_Å": 2.19, "bonded": "Si to 1 Co; C to 1 Si (×2)"}, "top": {"eV_against_the_top_on_the_structures_mesh": 0.0, "parting_Cl1–Si2_Å": 3.14, "bonded": "Cl to 1 Si; Si to 1 Co; C to 1 Si (×2)"}, "after": {"eV_against_the_top_on_the_structures_mesh": -0.03, "parting_Cl1–Si2_Å": 3.71, "bonded": "Cl to 1 Si; Si to 1 Co and 1 Si; C to 1 Si (×2)"}}, "at_the_top": {"bonds_to_the_slab_Å": {"Cl1–Si(s)": [2.22], "Si2–Co(s)": [2.11], "C10–Si(s)": [1.95], "C12–Si(s)": [1.97]}, "own_bonds_Å": {"Si2–Cl3": 2.08, "Si2–C4": 1.9, "C4–C6": 1.5, "C6–C8": 1.34, "C8–C10": 1.5, "C4–C12": 1.55, "C10–C12": 1.55}, "bader_charge_e": -1.44, "bader_charges_e": {"Cl1": -0.71, "Si2": 1.7, "Cl3": -0.74, "C4": -0.63, "C6": -0.06, "C8": -0.04, "C10": -0.57, "C12": -0.57}, "work_function_eV": {"clean": 5.09, "with_it": 4.75}, "d_band_centre_of_the_bonded_atoms_when_clean_eV": -1.17, "largest_move_of_a_slab_atom_Å": 0.31, "wavenumbers_cm-1": "26i 52 69 73 96 106 155 175 223 254 277 331 366 470 540 590 665 730 744 782 884 897 924 987 999 1010 1042 1078 1099 1136 1204 1211 1310 1566 2867 2922 2958 3075 3103", "structure_Å": "Cl1 0.00 0.00 2.10; Si2 -1.22 -2.89 2.03; Cl3 -0.10 -3.81 3.52; C4 -2.78 -2.21 2.88; H5 -2.46 -1.63 3.76; C6 -3.68 -3.36 3.25; H7 -3.36 -4.16 3.92; C8 -4.88 -3.26 2.67; H9 -5.70 -3.97 2.82; C10 -5.02 -2.04 1.82; H11 -5.80 -1.36 2.22; C12 -3.61 -1.39 1.85; H13 -3.66 -0.33 2.15; Si(s) -0.52 -0.52 0.00; Co(s) -0.96 -2.78 -0.06; Si(s) -5.60 -2.40 -0.01; Si(s) -2.87 -1.36 0.03"}}, "run_times": ["a search for a fragment's poses with the learned potential PET-MAD (103 atoms): 986 s on 16 vCPUs (Intel Xeon).", "a search for a step's saddles with the learned potential PET-MAD (103 atoms): 1,215 s on 16 vCPUs (Intel Xeon).", "rev-vdW-DF2 search for a saddle and its ends in our DFT code, with the learned potential PET-MAD choosing the steps, 2 runs (103 atoms): 370 to 1,142 s each on 16 vCPUs (AMD EPYC).", "rev-vdW-DF2 relaxation of a slab in our DFT code (90 atoms): 25 s on 16 vCPUs (AMD EPYC).", "rev-vdW-DF2 single point on a slab in our DFT code, with a search for lower electronic states, 3 runs (90 to 103 atoms): 59 to 470 s each on 16 vCPUs (AMD EPYC, Intel Xeon).", "r²SCAN+rVV10 single point on a slab in our DFT code, with a search for lower electronic states, 2 runs (90 to 103 atoms): 132 to 241 s each on 16 vCPUs (AMD EPYC, Intel Xeon).", "optB88-vdW single point on a slab in our DFT code, with a search for lower electronic states, 2 runs (90 to 103 atoms): 65 to 154 s each on 16 vCPUs (Intel Xeon).", "RPBE single point on a slab in our DFT code, with a search for lower electronic states, 2 runs (90 to 103 atoms): 38 to 50 s each on 16 vCPUs (AMD EPYC).", "searches for saddles and their ends with a learned potential, and not DFT (103 atoms): 18 s on one shared H100.", "rev-vdW-DF2 force constants of an adsorbate by finite differences in our DFT code, 3 runs (103 atoms): 608 to 1,095 s each on 16 vCPUs (AMD EPYC, Intel Xeon)."]}